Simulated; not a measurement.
{"formula": "MgGeTeO6", "space_group": "P-31c", "property": "point defect", "of": {"defect": "O vacancy"}, "method": {"name": "r²SCAN supercell at one k-point, searched from several starting structures in PBEsol, corrected for its size, and set against HSE06's band edges", "program": "VASP 6.6.1, with our DFT code for the band edges and the permittivity, and pydefect 0.10.1 for the correction", "known_error": "Seven anion vacancies' levels were 0.6 eV from measured ones on average; formation energies were 0.5 eV off for Schottky and Frenkel pairs, nearly all in halides, and a like calculation of neutral oxygen vacancies was 0.8 eV off."}, "notes": ["Charges from +2 to 0 were calculated, in a supercell of 72 atoms whose images lie 9.9 Å apart. There, at one mean-value k-point, away from Γ, VASP relaxed six defect structures with PBEsol, and then, with r²SCAN, the best at each charge that the defect held. A relaxation stops, often at its first step in the second functional, once it is predicted to gain under 4 meV more in the first or 8 meV in the second, and that gain is counted. One that runs out of steps may have up to 50 meV left. The size correction (after Kumagai and Oba) uses a static permittivity of 7.8 to 10.6 by axis.", "The remaining notes are on the crystal's structure and ground state.", "The gap in r²SCAN is typically 20 to 30% too narrow, by our tests."], "caution": "Some of these results are doubtful; see the notes after them.", "values": {"host_band_gap_eV": 4.73, "stable_charges": [2, 1, 0], "further_charges_may_be_stable": true, "transition_levels": [{"charges": "+2/+1", "above_valence_band_eV": 1.84, "below_conduction_band_eV": 2.89}, {"charges": "+1/0", "above_valence_band_eV": 2.25, "below_conduction_band_eV": 2.48}], "formation_energy_with_fermi_level_at_valence_band_top_eV": {"+2": -1.8, "+1": 0.04, "0": 2.29}, "formation_energy_with_fermi_level_in_mid_gap_eV": 2.29, "growth_for_these_energies": {"chemical_potentials_from_elements_at_0_K_eV": {"O": -1.01}, "in_equilibrium_with": ["solid GeO₂ from the Materials Project", "solid Mg₃TeO₆ from the Materials Project", "solid Mg₂Te₃O₈ from the Materials Project"]}, "unpaired_electrons": {"+2": 0, "+1": 1, "0": 0}, "capture_of_a_carrier": {"charge_before": 1, "captures": "electron", "zero_phonon_line_eV": 2.48, "relaxation_energy_eV": 1.24, "mean_phonon_energy_meV": 62, "huang_rhys_factor": 20.0, "classical_barrier_to_nonradiative_capture_eV": 0.31, "emission_peak_if_radiative_eV": 1.24, "emission_width_at_300_K_eV": 0.72}}, "structure": {"cell": {"a": 4.969, "c": 9.096}, "sites": [["Mg", "2b", 0, 0, 0], ["Ge", "2c", "1/3", "2/3", 0.25], ["Te", "2d", "2/3", "1/3", 0.25], ["O", "12i", 0.0045, 0.359, 0.1354]], "relaxed_in": "r²SCAN", "starting_structure": "a calculated one from the Alexandria database"}, "ground_state": {"method": "r²SCAN", "program": "our DFT code", "energy_above_hull_meV_per_atom": 0, "magnetic_order": "none"}, "notes_on_the_results": {"notes": ["Aligned by the mean electrostatic potential, HSE06's valence-band top lies 0.92 eV below r²SCAN's, and its conduction-band bottom 0.32 eV above r²SCAN's, whose gap is 3.49 eV with the supercell's settings. These values leave out spin–orbit coupling, which hardly changes the ground state's gap. Unless it is said below, a deep level stays put while those edges move, so its depth changes by that edge's shift.", "At a charge of +2, its nearest Ge (at first 1.90 Å away) moves about 0.3 Å outwards, its nearest Te (at first 1.93 Å away) moves about 0.3 Å outwards, and its nearest Mg (at first 2.16 Å away) moves about 0.3 Å outwards. At a charge of +1, with one unpaired electron and 89% of the atoms' spin on one Te and four O, its nearest Ge (at first 1.90 Å away) moves about 0.3 Å outwards, its nearest Te (at first 1.93 Å away) moves by under 0.05 Å on average, and its nearest Mg (at first 2.16 Å away) moves about 0.25 Å outwards. At a charge of 0, its nearest Ge (at first 1.90 Å away) moves about 0.25 Å outwards, its nearest Te (at first 1.93 Å away) moves about 0.2 Å inwards, and its nearest Mg (at first 2.16 Å away) moves about 0.25 Å outwards.", "By these energies the crystal can't form from O₂ at 1000 K and 1 bar (−1.10 eV for O), so the growth that needs the least of that gas is taken, whether or not it is the best.", "At a charge of +1 the defect can capture an electron from the conduction-band bottom, which frees 2.48 eV. The atoms then move, by 2.6 amu^½ Å in mass-weighted distance, and give 1.24 eV to phonons, so the emission peaks at 1.24 eV. Of that relaxation, 0.40 eV is the correction for the cell's size, mostly for the ions' polarisation beyond it. The motion and its forces are only those within the cell. By the forces that set off that motion, the phonons' mean energy is 62 meV, and so the Huang–Rhys factor is 20. That makes the band 0.65 eV wide at half its height in the cold, and 0.72 eV at 300 K. The two states' parabolas cross 0.31 eV up, which is the classical barrier to capture without light. Any error in HSE06's gap passes into these energies. Stiff modes rule the phonons' mean energy, so the Huang–Rhys factor is a lower bound. The electron is taken from its band's edge, though by this method it first traps itself in this crystal, by perhaps 0.22 eV, which would lower the zero-phonon line by as much. In our tests in GaN, this method's emission peaks were 0.15 to 0.9 eV too low.", "No run was made at a negative charge, since the search stops where PBEsol shows no level of the defect's own for more electrons, so such a state isn't ruled out.", "With the Fermi level less than 0.90 eV above the valence-band top its energy is below zero, so it would form until it had pushed the Fermi level back.", "HSE06 often makes so wide a gap too narrow, by a few tenths of an eV or, in the widest, by over 2 eV, so levels may lie further from one edge or both than is given, and one just inside the true gap may be missed. The edges' error also passes into the formation energies of charged states, and of those with a shallow or localised carrier."]}, "run_times": {"this_property": ["Our DFT code, r²SCAN single point (18 atoms, 75 k-points): 8 s on 4 vCPUs (Intel Xeon Platinum 8488C).", "Our DFT code, HSE06 single point with band energies (18 atoms, 32 k-points, bands at 3 k-points): 45 s on 16 vCPUs (Intel Xeon Platinum 8488C).", "Our DFT code, r²SCAN single point with band energies (18 atoms, 144 k-points, bands at 4 k-points): 15 s on 4 vCPUs (Intel Xeon 6975P-C).", "Our DFT code, r²SCAN DFPT Γ-point phonons, permittivity and Born charges with their ground state (18 atoms, 75 k-points, further k-points of its own for the field's response): 29 s on 16 vCPUs (AMD EPYC).", "pydefect, finite-size charge corrections, 7 runs: 1 to 2 s each on 4 vCPUs, summing to 12 s.", "Its runs, timed or not, include those on the perfect crystal, and any on an element, but not those behind its hull of competing phases."]}}